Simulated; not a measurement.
{"formula": "YZnF5", "space_group": "C2/c", "property": "Seebeck coefficient against doping and temperature", "of": {"carriers": "holes"}, "method": {"name": "Boltzmann equation at a constant relaxation time, on r²SCAN's bands with spin–orbit coupling", "program": "The DFT code and BoltzTraP2 26.3.1", "known_error": "In our only tests with gaps over 1 eV in r²SCAN, on three oxides and TiCoSb, whose gaps reach 2.2 eV, it fell short of all 14 measured coefficients, typically by a third."}, "notes": ["BoltzTraP2 interpolated the bands from 171 k-points that symmetry leaves distinct, and misses further points near the edges by about 1 meV.", "Each mass is that of one parabolic band with as many holes and the same conductivity or Seebeck coefficient.", "While one sign of carrier conducts, the coefficient depends on how the relaxation time changes with energy, and not on its length. The second set of values has scattering in proportion to the density of states, which in doped crystals missed measurements by more, nearly always falling short, and sometimes had the wrong sign.", "The highest power factor is sought among the dopings of 10¹⁷ to 10²¹ per cm³ that give the coefficient the carriers' own sign, and leave the Fermi level within 0.5 eV of the gap.", "Doping only moves the Fermi level in the static crystal's bands, which is crude at 10²¹ per cm³. Phonon drag and polarons are left out, and whether the crystal can be so doped or so heated isn't calculated.", "The remaining notes are on the crystal's structure and ground state.", "The gap of a halide in r²SCAN is typically 25 to 35% too narrow, by our tests."], "caution": "Some of these results are doubtful; see the notes after them.", "structure": {"cell": {"a": 8.953, "b": 6.641, "c": 7.505, "beta": 114.47}, "sites": [["Y", "4e", 0, 0.4451, 0.25], ["Zn", "4a", 0, 0, 0], ["F", "4e", 0, 0.1073, 0.25], ["F", "8f", 0.0108, 0.3134, 0.9648], ["F", "8f", 0.2391, 0.0275, 0.6247]], "relaxed_in": "r²SCAN", "starting_structure": "a calculated one from the Alexandria database"}, "values": {"net_doping_per_cm3": [1e+18, 1e+19, 1e+20, 1e+21], "seebeck_coefficient_microvolt_per_K": {"300 K": [682, 484, 285, 95], "600 K": [738, 540, 342, 144], "900 K": [767, 568, 370, 170]}, "seebeck_coefficient_with_scattering_by_density_of_states_microvolt_per_K": {"300 K": [668, 470, 274, 86], "600 K": [724, 526, 327, 127], "900 K": [749, 551, 352, 150]}, "seebeck_coefficient_by_axis_microvolt_per_K": {"best conducting": {"300 K": [681, 483, 285, 94], "600 K": [735, 537, 338, 139], "900 K": [761, 562, 364, 162]}, "second": {"300 K": [683, 485, 287, 96], "600 K": [744, 545, 347, 151], "900 K": [774, 576, 378, 179]}, "third": {"300 K": [623, 426, 234, 133], "600 K": [878, 682, 491, 346], "900 K": [1000, 804, 606, 406]}}, "conductivity_over_relaxation_time_1e18_per_ohm_m_s": {"300 K": [0.016, 0.16, 1.6, 15], "600 K": [0.015, 0.15, 1.5, 14], "900 K": [0.013, 0.13, 1.3, 12]}, "conductivity_over_relaxation_time_by_axis_1e18_per_ohm_m_s": {"best conducting": {"300 K": [0.032, 0.32, 3.1, 30], "600 K": [0.029, 0.29, 2.9, 27], "900 K": [0.025, 0.25, 2.5, 23]}, "second": {"300 K": [0.017, 0.17, 1.7, 16], "600 K": [0.016, 0.16, 1.6, 15], "900 K": [0.015, 0.15, 1.5, 14]}, "third": {"300 K": [6.2e-05, 0.00061, 0.0055, 0.036], "600 K": [6.6e-05, 0.00066, 0.0066, 0.081], "900 K": [0.00015, 0.0015, 0.015, 0.2]}}, "fermi_level_below_the_valence_band_top_eV": {"300 K": [-0.15, -0.09, -0.03, 0.07], "600 K": [-0.34, -0.22, -0.1, 0.05], "900 K": [-0.55, -0.37, -0.19, 0.02]}, "conductivity_mass_in_electron_masses": {"300 K": [1.7, 1.7, 1.7, 1.8], "600 K": [1.9, 1.9, 1.9, 2.0], "900 K": [2.1, 2.1, 2.1, 2.3]}, "seebeck_mass_in_electron_masses": {"300 K": [4.3, 4.3, 4.2, 3.4], "600 K": [3.3, 3.3, 3.3, 2.9], "900 K": [2.8, 2.8, 2.7, 2.4]}, "highest_power_factor_over_relaxation_time_1e10_W_per_m_K2_s": {"300 K": 18, "600 K": 30, "900 K": 36}, "doping_at_that_power_factor_per_cm3": {"300 K": 4e+20, "600 K": 7e+20, "900 K": 8e+20}, "seebeck_coefficient_at_that_power_factor_microvolt_per_K": {"300 K": 171, "600 K": 180, "900 K": 187}, "gap_of_these_bands_eV": 5.92}, "ground_state": {"method": "r²SCAN", "program": "dft", "energy_above_hull_meV_per_atom": 65, "magnetic_order": "none"}, "notes_on_the_results": {"notes": ["The bands have a gap of 5.92 eV, against a gap of 5.92 eV without spin–orbit coupling.", "Within 0.3 eV of their top, the valence bands have maxima at the zone-boundary point k = (1, 0, 0) (one valley). Here k is in the reciprocal axes of the conventional cell. Valleys with a barrier of under 15 meV between them count as one.", "The values without an axis are for grains of all orientations side by side. In so low a symmetry the axes are the conductivity's principal ones, which are found anew at each doping and temperature. It can conduct under 5% as well along the third as it does at best, so the coefficient there is of little use."]}, "run_times": {"this_property": ["r²SCAN+SOC single point with band energies, 2 runs (14 atoms, 48 k-points): 26 s (bands at 70 k-points) and 31 s (bands at 133 k-points) on 16 vCPUs (Intel Xeon).", "BoltzTraP2, band interpolation and Boltzmann transport (14 atoms, 5 bands, 171 irreducible k-points): 3 s on 4 vCPUs (AMD EPYC).", "BoltzTraP2, band interpolation and search for valleys (14 atoms, 5 bands, 171 irreducible k-points): 2 s on 4 vCPUs (AMD EPYC).", "Together these used 16 vCPU-minutes."]}}